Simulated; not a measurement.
{"formula": "SrAg2S2", "space_group": "P-3m1", "property": "lattice thermal conductivity", "of": {"temperature_K": 300}, "method": {"name": "the phonons' Boltzmann equation with three-phonon, four-phonon and isotope scattering, and wave-like tunnelling between branches, on forces from r²SCAN", "program": "The DFT code, phono3py 4.13 and FourPhonon 1.3, with our own scripts for the force constants", "known_error": "In our tests near 300 K, some in PBEsol, crystals that were too anharmonic for this method or had imaginary modes came out at 0.3 to 4 times the measured value."}, "notes": ["The crystal is taken as perfectly ordered, and any mixing of its elements on one kind of site, as in a solid solution, would usually lower the conductivity, and greatly if their masses differ widely.", "Wavevectors q are in the reciprocal axes of the conventional cell.", "The remaining notes are on the crystal's structure and ground state.", "r²SCAN puts Cu's and Ag's filled d levels too high, so such a compound's gap is typically 0.6 to 1.1 eV too narrow, and can close."], "caution": "Some of these results are doubtful; see the notes after them.", "values": {"conductivity_W_per_m_K": null}, "structure": {"cell": {"a": 4.282, "c": 7.02}, "sites": [["Ag", "2d", "1/3", "2/3", 0.379], ["Sr", "1a", 0, 0, 0], ["S", "2d", "1/3", "2/3", 0.7603]], "relaxed_in": "r²SCAN", "starting_structure": "a calculated one from the Alexandria database"}, "ground_state": {"method": "r²SCAN", "program": "dft", "energy_above_hull_meV_per_atom": 2, "magnetic_order": "none"}, "notes_on_the_results": {"notes": ["The conductivity isn't settled, since at 300 K the calculated widths of its phonons are on average 11.3% of their frequencies, and we trust this perturbation theory only up to 8%. Without four-phonon scattering, whose calculated rates are unsure once they are so high, the mean width would be 6.9%. The fitted force constants give no imaginary phonon.", "The solution itself came to 0.72 W/(m K), as a mean over directions. That and the figures below may be far off, and count as no values. In our tests, crystals that were too anharmonic mostly came out at 0.4 to 0.9 times their measured conductivities, but CuI at 4 times. The force constants were fitted to the forces in 114 randomly displaced supercells, with Born charges found by perturbation theory with r²SCAN.", "By direction, the solution came to 0.77 W/(m K) in the plane of a and b, and 0.62 along c.", "The heat capacity is 1.78 MJ/(m³ K). In displacements as large as classical thermal motion's, the cubic forces are 27% of the harmonic ones. The strongest bonds set that figure, which says little of a loosely held atom. Over all the modes, most of which carry little heat, the phonons' widths are on average 11.3% of their frequencies, and would be 6.9% without four-phonon scattering. Four-phonon collisions make 23% of the scattering of those that carry the heat.", "Half of the heat is carried by phonons below 33 cm⁻¹, and nine tenths below 134, in a spectrum that reaches 275 and whose widest gap runs from 147 to 171. Half is carried by free paths of over 9.6 nm, in modes that hold 0.52% of the heat capacity. Half is carried by phonons that are faster than 2.0 km/s, and half by those that live longer than 4.8 ps. These medians follow whichever modes still carry the heat, so more scattering can raise them.", "By frequency, in steps of 25 cm⁻¹ from zero, the shares of the heat are 35, 32, 5, 3, 12, 5, 0, 2 and 4%, with 2% above 225. By branch, counted from the lowest at each wavevector, the first 6 carry 18, 21, 29, 2, 1 and 1%, and the other 9 together 28%.", "These are the 8 modes with the largest shares of the heat on this mesh of 2,601 wavevectors, each with its number of equivalent wavevectors, its frequency, speed and lifetime, and their joint share: branch 3 at q = (1/17, 0, 0), ×6, 22 cm⁻¹, 4.0 km/s, 18 ps, 7.7%; branch 2 at q = (1/17, 0, 0), ×6, 12 cm⁻¹, 2.2 km/s, 36 ps, 4.6%; branch 3 at q = (0, 0, 1/9), ×2, 22 cm⁻¹, 4.0 km/s, 26 ps, 4.2%; branch 3 at q = (0, 1/17, 1/9), ×6, 29 cm⁻¹, 3.7 km/s, 12 ps, 3.9%; branch 1 at q = (0, 1/17, 1/9), ×6, 16 cm⁻¹, 2.1 km/s, 35 ps, 3.7%; branch 2 at q = (1/17, 0, 1/9), ×6, 16 cm⁻¹, 2.1 km/s, 36 ps, 3.7%; branch 3 at q = (1/17, 0, 1/9), ×6, 31 cm⁻¹, 3.8 km/s, 7.4 ps, 2.5%; branch 3 at q = (1/17, 1/17, 1/9), ×12, 40 cm⁻¹, 3.1 km/s, 4.8 ps, 1.8%. The modes nearest Γ also stand for the longer waves that the mesh misses, so their shares, and those of the lowest frequencies, depend on the mesh. The four-phonon rates are sampled at random, so the lifetime and share of a mode that is scattered mostly that way can be far off.", "It would be 38% higher without four-phonon scattering, the same with one isotope of each element, and the same by relaxation times, which treat every collision as resisting the flow. Tunnelling between modes gives 21% of it, or 0.15 W/(m K), which is left out of the shares of the heat above. Our own correction for the longest sound waves, which phono3py's mesh samples poorly, gives 11% of the conductivity. In grains of 100 nm, whose walls scatter every phonon, it is 0.61 W/(m K), or 85% as much. That includes 0.15 W/(m K) of tunnelling, which was calculated again with the walls' scattering added to the modes' widths. Of the heat in those grains, tunnelling aside, half is carried below 40 cm⁻¹ and nine tenths below 143, and the lowest three branches carry 61%. With tunnelling, the conductivity within such a grain is 0.66 W/(m K) along a, 0.66 along b and 0.50 along c. Tunnelling isn't calculated again for the mean values without four-phonon scattering and with one isotope of each element, but is held at 0.15 W/(m K).", "By the fitted force constants, the lowest optical mode at Γ is 65 cm⁻¹, moving the atoms mostly perpendicular to c, with 94% of its kinetic energy on Ag; and the lowest mode of the waves that double the cell, at A, is 38 cm⁻¹, moving the atoms mostly perpendicular to c, with 52% of its kinetic energy on Ag, 30% on Sr and 18% on S. Under 40 cm⁻¹ the fit can be off by tens of cm⁻¹, and can hide a weak instability. A mode can be low because its atoms are heavy, so these shares needn't show which atom is held most loosely.", "At 300 K its phonons are strongly damped. Heat then also shifts their frequencies, which is left out, and can change the value by a third or more.", "A separate calculation of its harmonic spectrum, by frozen waves, found no imaginary mode at its own wavevectors."]}, "run_times": {"this_property": ["Drawing of randomly displaced supercells: 1 s on 4 vCPUs (AMD EPYC).", "r²SCAN single point, 106 runs: from 8 s (20 atoms, 2×2×2 k-mesh) to 37 s (30 atoms, 12 k-points) on 4 vCPUs (AMD EPYC), summing to 32 min.", "r²SCAN single point, 12 runs (30 atoms): from 8 s to 19 s (both of those: 16 k-points) on 16 vCPUs, summing to 2.4 min.", "r²SCAN DFPT permittivity and Born charges with their ground state (5 atoms, 243 k-points, further k-points of its own for the field's response): 19 s on 16 vCPUs (AMD EPYC).", "phono3py and FourPhonon, phonon Boltzmann transport with three-phonon scattering and randomly sampled four-phonon processes, after a fit of force constants to given forces (5 atoms, 2,601 three-phonon q-points): 2.8 min on 16 vCPUs (Intel Xeon).", "Together these used 3.6 vCPU-hours."]}}